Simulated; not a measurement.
{"title": "Diffusion of Ag through PtAl₂, by Al vacancies", "series": ["Ag in intermetallic compounds, on a host atom's site", "Guests in PtAl₂, on the Al site"], "method": "Plane-wave PAW DFT in our DFT code, in a neutral periodic cell of the ideal crystal, of fixed size, at 0 K, with no zero-point energy or spin–orbit coupling. The learned potential PET-OMat-S 1.0 proposed starting structures, and gives none of the values. r²SCAN relaxed them with quicker settings: a 2×2×2 k-mesh, a smearing of 0.2 eV, coarser grids, larger cores for a host's late metals, and plane waves that fade out around 390 eV. r²SCAN's energies are single points at those structures, on a 6×6×6 mesh (interpolated from a coarser one) with that cutoff at 570 eV and a search for lower electronic and magnetic states, and are extrapolated from a smearing of 0.1 eV to none. PBEsol, RPBE and optB86b-vdW gave single points on the coarse mesh, with spin only where r²SCAN has moments and with those structures stretched to each one's own lattice, and take r²SCAN's correction for the mesh.", "search": "The potential found 12 forms and tried 56 paths between them. r²SCAN then made 17 relaxations, screened the saddles that could matter by single points, and made 12 climbing-image elastic bands, from bent starts. No saddle's vibrations were calculated. The search allows one vacancy, within 5.4 Å of the guest, and at most one host atom on a wrong site, so it leaves out clusters of vacancies. This is diffusion through the perfect lattice, while in a real film grain boundaries are often much faster.", "definitions": "The migration barrier is the highest saddle of the lowest path found on which the guest can travel without end, over the defect's lowest form. The pair has to travel as a whole, so the vacancy must also get round the guest, or leave it and come back. A binding energy is positive where the two attract. The activation energies are the highest saddle over the lone guest on its site, with and without the cost of making the vacancy, and hold at low temperature while few guests are paired. But where a vacancy costs less than the binding energy, most guests on these sites are paired in equilibrium, so the one with equilibrium vacancies counts from the pair, and equals the migration barrier. Clusters aren't allowed for. A guest that prefers another sort of site has to pay that difference too. A removed host atom goes to a reservoir at either of two limits. Each is where the host meets that pure element (face-centred cubic Pt; face-centred cubic Al) or, if that comes first, where the other element's vacancies cost nothing. Each method has its own limits, which are named as in r²SCAN. These are outer bounds, which ignore antisites, the host's other compounds and any that the guest would form. A relaxation volume is by how much the defect would swell a free crystal, and directions are on the conventional cell's three axes.", "known_errors": "Against measurements, the main method's activation energies with equilibrium vacancies, taken at a pure element's chemical potential or midway between the two and not at these records' narrower limits, were 51% off on average (2.25 eV, and at worst 101% too high, for Mo in MoSi₂) for 10 cases in TiC, ZrC, NbC, NiAl, MoSi₂, TiSi₂, CoSi₂ and TiN, and 9 were too high. That misses our mark for the values. The other functionals erred alike. The cell's size and the search's limits explain a part. The rest, which wasn't tested, is probably that real samples are off stoichiometry, and diffuse by clusters of defects or along boundaries. So diffusion in a real film may be many decades faster. The barrier wasn't checked apart from the other terms. In tests, a final mesh 1.6 times as dense moved 9 barriers by 0.01 eV on average (0.4% of their size, and 0.03 eV at most), and 21 vacancies' formation energies by 0.03 eV on average (1.4% of their size, and 0.13 eV at most). Cells of twice the size moved 14 barriers by 0.09 eV on average (3.0% of their size, and 0.39 eV at most), and 12 vacancies' formation energies by 0.07 eV on average (2.3% of their size, and 0.29 eV at most). VASP in our DFT code's place moved 7 barriers by 0.01 eV on average (0.3% of their size, and 0.02 eV at most), and 4 vacancies' formation energies by 0.01 eV on average (0.3% of their size, and 0.02 eV at most). The search can miss a lower path or form. Of 53 routes that a test searched again, twice as hard and with other potentials, 4 ended with a saddle or a resting form over 0.1 eV lower, and 2 with one that much higher, by up to 23% of the barrier. Binding energies are less sure in proportion. The denser mesh moved 7 of them by 0.03 eV on average (9% of their size, and 0.06 eV at most), and the larger cells moved 10 by 0.04 eV (10%, and 0.14 eV at most).", "host": {"name": "PtAl₂", "structure": "fluorite", "space_group": "Fm-3m (225)", "r²SCAN lattice constants, Å": [5.906, 5.906, 5.906], "r²SCAN bulk modulus, GPa": 141, "supercell": "96 sites, at least 11.81 Å from their images", "formation energy, eV per atom": {"r²SCAN": -0.97, "PBEsol": -0.87, "RPBE": -0.88, "optB86b-vdW": -0.88}, "r²SCAN mean Bader charges, e": {"Pt": -4.03, "Al": 2.02}, "r²SCAN chemical potentials, in eV from the pure elements'": {"Pt-rich": {"Pt": 0.0, "Al": -1.45}, "Al-rich": {"Pt": -2.9, "Al": 0.0}}}, "values": {"migration barrier, eV": {"r²SCAN": 1.03, "PBEsol": 0.9, "RPBE": 0.89, "optB86b-vdW": 0.88}, "vacancy's formation energy, eV": {"against pure Al": {"r²SCAN": 2.47, "PBEsol": 2.51, "RPBE": 2.12, "optB86b-vdW": 2.34}, "Pt-rich": {"r²SCAN": 1.02, "PBEsol": 1.21, "RPBE": 0.8, "optB86b-vdW": 1.01}, "Al-rich": {"r²SCAN": 2.47, "PBEsol": 2.51, "RPBE": 2.12, "optB86b-vdW": 2.34}}, "activation energy with equilibrium vacancies, eV": {"Pt-rich": {"r²SCAN": 1.98, "PBEsol": 2.09, "RPBE": 1.64, "optB86b-vdW": 1.87}, "Al-rich": {"r²SCAN": 3.43, "PBEsol": 3.39, "RPBE": 2.96, "optB86b-vdW": 3.2}}, "binding energy of the lowest pair, eV": {"r²SCAN": 0.07, "PBEsol": 0.01, "RPBE": 0.06, "optB86b-vdW": 0.02}, "activation energy at a fixed concentration of vacancies, eV": {"r²SCAN": 0.96, "PBEsol": 0.88, "RPBE": 0.83, "optB86b-vdW": 0.86}, "r²SCAN binding energy of a pair 5.11 Å apart, partly with the quicker settings, eV": 0.0, "the path's highest hop that moves the guest": {"in which": "the guest moves 2.25 Å", "its top over the lowest pair, eV": {"r²SCAN": 0.59, "PBEsol": 0.59, "RPBE": 0.48, "optB86b-vdW": 0.54}}, "directions": "That barrier is for travel in all three dimensions.", "agreement": "r²SCAN, PBEsol, RPBE and optB86b-vdW put the migration barrier from 0.88 to 1.03 eV, a spread of 15% of r²SCAN's value."}, "rates": {"about": "Each is log₁₀ of a rate in s⁻¹, as ν exp(−E/kT) with that functional's energy. ν is 4.5 THz, the frequency in a sine-shaped well of the limiting hop's r²SCAN height, length and mass. That leaves out the entropy and the number of equivalent hops, which can add two or more decades, and an error of 0.1 eV is 0.75 decades at 400 °C.", "one pair's passages over the highest saddle": {"100 °C": {"r²SCAN": -1.2, "PBEsol": 0.5, "RPBE": 0.6, "optB86b-vdW": 0.8}, "400 °C": {"r²SCAN": 5.0, "PBEsol": 5.9, "RPBE": 6.0, "optB86b-vdW": 6.1}, "800 °C": {"r²SCAN": 7.8, "PBEsol": 8.4, "RPBE": 8.5, "optB86b-vdW": 8.5}}}, "the lowest form, in r²SCAN": {"form": "The guest is on a site of Al, 0.1 Å from its centre. Empty site: Al (2.8 Å from the guest).", "guest's nearest atoms' distances, Å": {"Pt": [2.67, 2.67, 2.71, 2.71], "Al": [2.93, 2.93, 2.93, 2.93, 3.04]}, "guest's Bader charge, e": -0.07, "guest's Bader volume, Å³": 20.0, "guest's moment, μB": 0.0, "relaxation volume, Å³": -0.7, "atoms around the guest (x y z from it, Å)": "Pt -1.59 -1.43 1.59; Pt 1.59 -1.43 -1.59; Pt 1.53 1.63 1.53; Pt -1.53 1.63 -1.53; Al -2.93 0.09 -0.01; Al 0.01 0.09 2.93; Al 2.93 0.09 0.01; Al -0.01 0.09 -2.93; Al 0.00 3.04 0.00"}, "the highest saddle, in r²SCAN": {"on a hop in which": "an atom of Al moves 2.94 Å", "that atom's nearest atoms' distances, Å": {"Pt": [2.42, 2.43, 3.12], "Ag": [2.75], "Al": [2.92, 2.94, 2.99]}, "guest's nearest atoms' distances, Å": {"Pt": [2.67, 2.69, 2.71, 2.71], "Al": [2.75, 2.9, 2.92, 2.93, 2.96, 2.99]}, "guest's Bader charge, e": -0.21, "guest's Bader volume, Å³": 19.4, "guest's moment, μB": 0.0, "relaxation volume, Å³": 0.3, "atoms around the guest (x y z from it, Å)": "Pt -1.58 1.55 1.49; Pt 1.50 -1.57 1.59; Pt -1.59 -1.59 -1.50; Pt 1.69 1.43 -1.57; Al -0.55 2.33 -1.35; Al 0.00 -0.08 -2.90; Al 2.92 -0.05 0.06; Al -0.04 0.01 2.93; Al -0.03 -2.96 0.04; Al -2.99 -0.02 0.01"}, "path": {"about": "Energies here are r²SCAN's with the quicker settings, over form A, which is the lowest with the final ones. These hops can be repeated without end, and each round advances the guest by 2.09 Å along [0 1 -1] on average.", "forms": {"A": {"energy, eV": 0.0, "form": "The guest is on a site of Al, 0.1 Å from its centre. Empty site: Al (2.8 Å from the guest)."}, "B": {"energy, eV": 0.05, "form": "The guest is on a site of Al, 0.04 Å from its centre. Empty site: Al (4.1 Å from the guest)."}, "C": {"energy, eV": 0.27, "form": "The guest lies off the sites, 2.32 Å from the nearest. Empty sites: Al (2.3 Å from the guest), Al (2.3 Å from the guest)."}}, "hops": [{"from": "A", "to": "B", "in which": "an atom of Al moves 2.94 Å", "top, eV": 0.99}, {"from": "B", "to": "A", "in which": "an atom of Al moves 2.94 Å", "top, eV": 0.99}, {"from": "A", "to": "C", "in which": "the guest moves 2.25 Å", "top, eV": 0.62}, {"from": "C", "to": "A", "in which": "the guest moves 2.25 Å", "top, eV": 0.62}]}, "run_times": ["r²SCAN relaxation of the perfect supercell, in our DFT code (96 atoms): 54 s on 16 vCPUs (Intel Xeon).", "r²SCAN single points at the full cutoff, on the fine mesh with a search for lower electronic states, and on the coarse mesh, in our DFT code, 8 runs (95 to 96 atoms): 27 to 35 s each on one H100.", "single points in PBEsol, RPBE, optB86b-vdW, in our DFT code, 4 runs (95 to 96 atoms): 10 to 24 s each on one H100.", "relaxations of a reference crystal or molecule in each functional, in our DFT code, 8 runs (1 to 3 atoms): 6 to 28 s each on 8 vCPUs (AMD EPYC, Intel Xeon).", "a search for forms and paths with the learned potential PET-OMat-S 1.0, which only proposes structures (95 atoms): 551 s on 8 vCPUs (AMD EPYC).", "a stretch of the search for the lowest path, which is many r²SCAN relaxations and elastic bands, in our DFT code (95 atoms): 150 s on one H100.", "a search for single sites' forms with the learned potential PET-OMat-S 1.0, which only proposes structures, 2 runs (95 to 96 atoms): 64 to 190 s each on 4 vCPUs (Intel Xeon).", "r²SCAN relaxations of one site, in our DFT code, 2 runs (95 to 96 atoms): 23 to 38 s each on 8 vCPUs (AMD EPYC, AMD EPYC 9755)."]}